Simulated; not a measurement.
{"formula": "BaMg2P2", "space_group": "P-3m1", "property": "point defect", "of": {"defect": "S on P's site"}, "method": {"name": "r²SCAN+rVV10 supercell at one k-point, searched from several starting structures in PBEsol, corrected for its size, and set against HSE06's band edges", "program": "VASP 6.6.1, with our DFT code for the band edges and the permittivity, and pydefect 0.10.1 for the correction", "known_error": "Twenty donors' levels were 0.15 eV from measured ones on average, but the seven deeper than 0.1 eV were 0.4 off and the worst 1.4; formation energies were 0.5 eV off for Schottky and Frenkel pairs, nearly all in halides, and a like calculation of neutral oxygen vacancies was 0.8 eV off."}, "notes": ["Charges from +1 to −1 were calculated, in a supercell of 50 atoms whose images lie 10.7 Å apart. There, at one mean-value k-point, away from Γ, VASP relaxed ten defect structures with PBEsol, and then, with r²SCAN+rVV10, the best at each charge that the defect held. A relaxation stops, often at its first step in the second functional, once it is predicted to gain under 4 meV more in the first or 8 meV in the second, and that gain is counted. One that runs out of steps may have up to 50 meV left. The size correction (after Kumagai and Oba) uses a static permittivity of 13.3 to 15.6 by axis.", "Only the nearest neighbours are listed, so longer bonds may be left out.", "The remaining notes are on the crystal's structure and ground state.", "The gap in r²SCAN+rVV10 is typically 20 to 30% too narrow, by our tests."], "caution": "Some of these results are doubtful; see the notes after them.", "structure": {"cell": {"a": 4.354, "c": 7.581}, "sites": [["Ba", "1a", 0, 0, 0], ["Mg", "2d", "1/3", "2/3", 0.3772], ["P", "2d", "1/3", "2/3", 0.7231]], "relaxed_in": "r²SCAN+rVV10", "starting_structure": "a calculated one from the Materials Project"}, "values": {"host_band_gap_eV": 1.79, "stable_charges": [1, 0], "transition_levels": [{"charges": "+1/0", "above_valence_band_eV": 1.76, "below_conduction_band_eV": 0.03, "kind": "shallow donor"}], "formation_energy_with_fermi_level_at_valence_band_top_eV": {"+1": -1.09, "0": 0.66}, "formation_energy_with_fermi_level_in_mid_gap_eV": -0.2, "growth_for_these_energies": {"favours_the_defect": "most", "chemical_potentials_from_elements_at_0_K_eV": {"S": -3.4, "P": -2.08}, "in_equilibrium_with": ["elemental Mg", "solid BaS from the Materials Project", "solid MgS from the Materials Project"]}}, "ground_state": {"method": "r²SCAN+rVV10", "program": "our DFT code", "energy_above_hull_meV_per_atom": 0, "magnetic_order": "none"}, "notes_on_the_results": {"notes": ["Aligned by the mean electrostatic potential, HSE06's valence-band top lies 0.28 eV below r²SCAN+rVV10's, and its conduction-band bottom 0.11 eV above r²SCAN+rVV10's, whose gap is 1.40 eV with the supercell's settings. Unless it is said below, a deep level stays put while those edges move, so its depth changes by that edge's shift.", "The level (+1/0) is shallow: no deeper state of its electron was found by a search that began in PBEsol, and a hydrogen-like model with a calculated band mass of 0.41 free-electron masses binds it by roughly 0.028 eV.", "At a charge of +1, it has 4 Mg at 2.60 to 2.68 Å and 3 Ba at 3.38 Å, where P had 4 Mg at 2.63 Å and 3 Ba at 3.27 Å.", "At a charge of −1 the extra electrons spread widely from each of the search's usual starting structures that settled in PBEsol, whose conduction band lies too low. A DX centre isn't ruled out.", "With the Fermi level less than 1.09 eV above the valence-band top its energy is below zero, so it would form until it had pushed the Fermi level back."]}, "run_times": {"this_property": ["Our DFT code, r²SCAN single point, 2 runs (5 atoms): 5 s (81 k-points) and 7 s (375 k-points) on 4 vCPUs (AMD EPYC).", "Our DFT code, r²SCAN single point with band energies, 4 runs (5 atoms): from 4 s (81 k-points, bands at 12 k-points) to 7 s (81 k-points, bands at 68 k-points) on 4 vCPUs (AMD EPYC), summing to 23 s.", "Our DFT code, HSE06 single point (5 atoms, 144 k-points): 18 s on 16 vCPUs (AMD EPYC).", "Our DFT code, r²SCAN DFPT Γ-point phonons, permittivity and Born charges with their ground state (5 atoms, 144 k-points, further k-points of its own for the field's response): 20 s on 16 vCPUs (AMD EPYC).", "pydefect, finite-size charge corrections, 9 runs: 2 to 3 s each on 4 vCPUs, summing to 24 s.", "Its runs, timed or not, include those on the perfect crystal, and any on an element, but not those behind its hull of competing phases."]}}